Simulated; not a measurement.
{"material": "amorphous SiO₂/largely crystalline HfO₂ with an oxide layer of Gd, at 10.9×10¹⁴ cations/cm²", "family": "thinner and thicker dipole layers between amorphous silica and largely crystalline hafnia", "design": {"dopant": "Gd", "codopant": null, "share": 50, "cations": 12}, "added_cations_1e14_per_cm2": {"Gd": 10.88}, "method": "Learned potentials made this structure. NEP89 quenched the two films, and PET-MAD relaxed them, and then, with every mass set to 25 u, melted the middle of the stack at 5000 K, held it at 3200 K for 4.5 ps, cooled it to 1400 K in 9 ps and then to 100 K, and relaxed it. r²SCAN in VASP at 420 eV (PAW, Γ point, dipole correction) then relaxed it for up to 12 steps, towards 0.12 eV/Å. Atoms tagged 0 stayed where the potentials put them, and those tagged 2 moved as one body. A threshold shift is the vacuum step of a blank, which is the same stack with a layer of HfO₂, less this stack's. The learned potential is poor for open 4f shells, so it melted Y in place of Gd, and only the DFT relaxation tells the two apart. There Gd is trivalent, with its 4f electrons held in the core, so their levels are left out of the gap. Our DFT code has no PAW file of Eu, Gd or Yb with 4f in the core, so VASP calculated these cells. The undoped ones are our DFT code's. The blank's layer has as many cations as this one. What HSE06 adds to the blank is taken from a blank with eight. No cell was tested for whether bonds still join the silica to the hafnia.", "check_against_measurements": "At this dose the method failed its check. With La, Al and Y, mean shifts from the blank were 0.37 V off, where predicting no shift gives 0.29, though the three came out in the measured order. From the stack with no layer, which wasn't the check's zero, they were 0.20 V off. The measured values were interpolated or scaled from other doses, and the other elements and quantities are unchecked at this one. Measured with Gd alone, in other stacks: about −0.35 V from a cap of unknown dose, though +0.11 V without the gate's silicon overlayer (Caraveo-Frescas et al., Applied Physics Letters, 2012).", "limits": "There is no silicon channel, gate metal or fixed charge, and the layer was put at the interface by hand. The potentials have no explicit long-range electrostatics. PET-MAD's energies favour large dipoles more than r²SCAN's do, so it probably exaggerates differences between layers. The slab's free faces can set its gap. The melt's height is fixed by an assumed volume for each oxide, which the added thickness mostly repeats.", "note": "This is one small glass. Its step scatters from glass to glass by 0.6 to 1.2 V, depending on the layer, so only the mean of many is a prediction. A state's shares are of its weight inside VASP's PAW spheres, and another division would give other shares.", "zero_of_the_shifts": "The blank only adds HfO₂ to HfO₂, which should shift nothing, yet its vacuum step lies 0.41 ± 0.05 V from that of the stack with no layer, for an unknown cause. So the zero of these shifts is unsure by about that much, and those from the blank were mostly more negative than the measured ones.", "threshold_shift_of_all_cells_V": {"mean": -0.701, "standard_error": 0.078, "cells": 128, "mean_from_the_stack_with_no_layer": -0.291}, "r2SCAN": {"vacuum_step_hafnia_less_silica_eV": -0.664, "slab_gap_eV": 4.197, "highest_filled_state_shares": {"Si": 0.0, "O": 0.92, "Hf": 0.06, "Gd": 0.02}, "lowest_empty_state_shares": {"Si": 0.0, "O": 0.16, "Hf": 0.38, "Gd": 0.46}, "threshold_shift_V": -1.307, "largest_force_left_eV_per_angstrom": 0.204, "dopants": {"Gd": {"effective_coordination_number": 5.5, "oxygen_bond_angstrom": 2.283, "share_of_its_oxygens_on_Si": 0.32, "share_of_its_oxygens_on_Hf": 0.57}}, "Si_O_Si_bridges": 43, "oxygens_on_one_Si": 10, "O_O_bonds": 0}, "structure_from_the_learned_potentials": {"cell_angstrom": [10.5, 10.5, 30.0], "elements": "Si O Si O O Si Si O Si O O O O Si O Si O O O O Si O Si O O Si Si Si O O O O Si O O Si O O O Si O O O Si O Si O O O O O O O Si Si O O O O O O O Si Si Si O Si O O Si O O O Hf O O O Hf Hf O Hf O O O O O O O O O O Hf O O O Hf O O O Hf O O O O O Hf O O O Hf O Hf O Hf Hf O Hf O O O O O Hf Hf O Hf Hf O O O Hf O Hf Hf O O Hf O O O Hf O Hf Hf O O O O Gd O Gd Gd Gd O O O Gd O O Gd O O O Gd O Gd O Gd Gd O Gd O Gd O", "tags": "000011000110111111111010000111101010110101001101010011001110000000001100122111212212122122211111112122112221221221221211122211112212211221222111111111111111111111111111111111", "positions_angstrom": [[4.75, 7.036, 8.419], [2.42, 5.132, 5.673], [0.911, 1.338, 5.938], [9.968, 1.146, 5.169], [5.96, 9.046, 14.517], [7.352, 5.637, 9.12], [4.015, 5.354, 6.051], [6.361, 6.863, 8.629], [9.177, 10.267, 5.602], [10.469, 8.131, 9.926], [4.595, 7.737, 12.599], [8.077, 5.046, 7.772], [1.921, 4.31, 12.71], [4.707, 1.525, 11.091], [6.722, 4.248, 9.76], [1.291, 8.501, 10.893], [2.627, 4.649, 10.104], [9.802, 7.161, 12.365], [4.668, 1.101, 9.489], [2.161, 8.646, 9.43], [1.354, 4.618, 9.137], [4.184, 5.686, 7.66], [3.817, 6.864, 11.491], [8.884, 2.545, 7.884], [4.571, 6.675, 5.263], [6.017, 2.934, 6.026], [1.333, 4.062, 6.267], [5.918, 7.698, 13.577], [4.197, 5.276, 11.933], [6.864, 0.959, 16.989], [4.852, 0.284, 12.044], [9.097, 10.41, 7.242], [8.838, 4.945, 14.254], [2.568, 8.235, 5.282], [3.577, 2.621, 11.497], [8.727, 3.839, 6.91], [1.038, 9.414, 12.184], [7.135, 1.457, 9.417], [7.56, 3.459, 5.821], [8.366, 6.659, 11.933], [10.188, 4.301, 6.273], [8.625, 2.862, 11.078], [1.618, 2.688, 5.432], [0.97, 7.788, 8.635], [1.029, 6.149, 8.699], [10.153, 2.398, 10.691], [4.386, 8.223, 7.359], [0.461, 1.934, 11.955], [6.209, 0.022, 7.278], [9.931, 1.068, 9.713], [0.701, 8.116, 7.1], [10.209, 9.089, 5.081], [0.218, 3.715, 9.863], [2.981, 4.133, 11.577], [6.171, 10.5, 5.648], [0.667, 1.459, 7.538], [8.185, 6.305, 10.345], [6.086, 2.466, 11.527], [4.241, 7.124, 9.955], [5.818, 1.536, 5.186], [7.659, 10.104, 5.072], [1.819, 3.884, 7.788], [4.148, 8.184, 5.736], [5.887, 1.155, 8.387], [1.2, 8.951, 5.796], [4.926, 4.071, 5.633], [9.696, 1.158, 8.128], [5.078, 9.391, 5.146], [7.499, 4.252, 14.931], [7.208, 2.812, 10.357], [1.77, 10.483, 5.808], [5.759, 2.565, 7.596], [1.598, 2.469, 19.258], [4.315, 2.492, 24.504], [0.315, 9.496, 22.916], [6.764, 4.21, 21.205], [1.11, 7.924, 17.744], [8.079, 0.7, 18.666], [6.981, 7.742, 23.401], [1.409, 0.291, 17.992], [4.318, 5.991, 24.503], [3.172, 0.743, 24.926], [3.957, 5.842, 19.146], [5.614, 7.741, 24.873], [1.43, 6.074, 15.224], [0.317, 5.994, 22.915], [5.566, 9.495, 22.917], [9.544, 4.19, 20.437], [0.362, 4.242, 24.87], [8.091, 2.492, 23.112], [8.094, 5.993, 23.11], [2.83, 4.216, 19.579], [9.354, 7.435, 20.572], [4.199, 2.764, 18.867], [9.364, 3.305, 17.717], [5.296, 5.956, 20.803], [9.466, 0.803, 17.078], [4.016, 9.421, 18.874], [8.422, 4.242, 24.923], [0.11, 5.927, 20.826], [5.563, 2.494, 22.917], [3.174, 7.743, 24.925], [6.666, 4.167, 17.428], [1.402, 7.743, 21.153], [0.312, 2.491, 22.913], [9.567, 2.491, 24.5], [3.171, 4.243, 24.928], [6.778, 7.903, 17.381], [5.613, 4.241, 24.873], [9.57, 9.491, 24.504], [9.23, 9.267, 18.644], [9.566, 5.991, 24.501], [0.365, 0.743, 24.872], [7.896, 4.276, 19.086], [1.73, 4.243, 23.4], [2.844, 9.493, 23.113], [0.163, 9.532, 17.091], [5.566, 5.992, 22.916], [0.943, 1.847, 15.439], [1.311, 5.717, 19.234], [1.528, 4.192, 21.285], [8.424, 0.744, 24.928], [4.317, 9.493, 24.502], [6.98, 0.742, 23.402], [6.181, 2.067, 14.608], [7.791, 7.74, 19.236], [0.57, 2.266, 17.37], [9.498, 1.074, 20.112], [2.841, 2.493, 23.115], [2.844, 5.991, 23.113], [5.586, 2.463, 20.787], [5.614, 0.744, 24.875], [1.73, 0.742, 23.398], [5.374, 9.534, 20.779], [6.796, 7.92, 21.138], [8.092, 9.493, 23.119], [1.732, 7.742, 23.399], [6.703, 9.73, 19.164], [8.423, 7.74, 24.927], [0.364, 7.744, 24.871], [6.979, 4.242, 23.399], [1.35, 0.713, 21.287], [3.219, 0.866, 18.848], [0.288, 2.421, 20.846], [1.612, 3.979, 17.112], [4.132, 3.832, 15.093], [5.902, 6.354, 14.473], [6.658, 0.72, 21.366], [5.163, 2.7, 16.699], [4.06, 0.834, 17.06], [1.854, 3.953, 14.812], [8.323, 2.223, 15.565], [10.417, 9.492, 20.762], [4.215, 4.159, 21.049], [4.241, 0.821, 20.629], [2.21, 7.25, 11.654], [5.586, 9.675, 17.039], [9.119, 6.267, 15.184], [8.662, 0.816, 13.938], [5.656, 4.141, 13.664], [8.157, 5.241, 12.768], [0.328, 9.26, 15.126], [8.819, 6.096, 18.14], [0.761, 7.523, 13.816], [6.722, 5.983, 19.41], [6.568, 0.381, 13.383], [4.289, 7.76, 20.953], [7.164, 6.042, 16.409], [0.275, 0.609, 13.612], [7.192, 7.693, 12.506], [2.73, 7.614, 19.354], [7.081, 2.374, 19.357], [0.345, 5.849, 17.123], [9.947, 3.819, 14.477]]}, "structure_after_r2SCAN": {"cell_angstrom": [10.5, 10.5, 30.0], "elements": "Si O Si O O Si Si O Si O O O O Si O Si O O O O Si O Si O O Si Si Si O O O O Si O O Si O O O Si O O O Si O Si O O O O O O O Si Si O O O O O O O Si Si Si O Si O O Si O O O Hf O O O Hf Hf O Hf O O O O O O O O O O Hf O O O Hf O O O Hf O O O O O Hf O O O Hf O Hf O Hf Hf O Hf O O O O O Hf Hf O Hf Hf O O O Hf O Hf Hf O O Hf O O O Hf O Hf Hf O O O O Gd O Gd Gd Gd O O O Gd O O Gd O O O Gd O Gd O Gd Gd O Gd O Gd O", "tags": "000011000110111111111010000111101010110101001101010011001110000000001100122111212212122122211111112122112221221221221211122211112212211221222111111111111111111111111111111111", "positions_angstrom": [[4.75, 7.036, 8.419], [2.42, 5.132, 5.673], [0.911, 1.338, 5.938], [9.968, 1.146, 5.169], [5.833, 8.615, 14.539], [7.362, 5.64, 9.114], [4.015, 5.354, 6.051], [6.361, 6.863, 8.629], [9.177, 10.267, 5.602], [10.49, 8.196, 9.904], [4.515, 7.631, 12.569], [8.077, 5.046, 7.772], [1.788, 4.425, 12.596], [4.622, 1.497, 11.039], [6.744, 4.25, 9.776], [1.351, 8.487, 10.836], [2.622, 4.589, 10.03], [9.747, 7.319, 12.353], [4.62, 1.127, 9.433], [2.208, 8.61, 9.373], [1.305, 4.601, 9.126], [4.184, 5.686, 7.66], [3.78, 6.773, 11.427], [8.884, 2.545, 7.884], [4.571, 6.675, 5.263], [6.017, 2.934, 6.026], [1.333, 4.062, 6.267], [5.819, 7.334, 13.526], [4.149, 5.202, 11.853], [6.603, 0.345, 16.782], [4.716, 0.214, 11.935], [9.097, 10.41, 7.242], [8.764, 4.605, 14.105], [2.568, 8.235, 5.282], [3.534, 2.618, 11.563], [8.727, 3.839, 6.91], [1.228, 9.414, 12.1], [7.129, 1.434, 9.407], [7.56, 3.459, 5.821], [8.42, 6.583, 11.897], [10.188, 4.301, 6.273], [8.596, 2.796, 11.089], [1.618, 2.688, 5.432], [0.97, 7.788, 8.635], [0.974, 6.141, 8.72], [10.135, 2.363, 10.723], [4.386, 8.223, 7.359], [0.444, 1.879, 11.988], [6.209, 0.022, 7.278], [9.918, 1.05, 9.714], [0.701, 8.116, 7.1], [10.209, 9.089, 5.081], [0.194, 3.68, 9.873], [2.894, 4.124, 11.529], [6.171, 10.5, 5.648], [0.667, 1.459, 7.538], [8.242, 6.314, 10.293], [6.004, 2.424, 11.442], [4.249, 7.117, 9.939], [5.818, 1.536, 5.186], [7.659, 10.104, 5.072], [1.819, 3.884, 7.788], [4.148, 8.184, 5.736], [5.887, 1.155, 8.387], [1.2, 8.951, 5.796], [4.926, 4.071, 5.633], [9.696, 1.158, 8.128], [5.078, 9.391, 5.146], [7.372, 3.846, 14.505], [7.191, 2.789, 10.348], [1.77, 10.483, 5.808], [5.759, 2.565, 7.596], [1.361, 1.832, 19.011], [4.05, 1.836, 24.179], [0.05, 8.84, 22.591], [6.514, 3.581, 20.891], [0.679, 7.358, 17.598], [7.767, 0.051, 18.467], [6.716, 7.086, 23.076], [1.118, -0.35, 17.808], [4.052, 5.335, 24.178], [2.907, 0.087, 24.601], [3.704, 5.179, 18.82], [5.349, 7.085, 24.548], [1.296, 5.623, 15.143], [0.052, 5.338, 22.59], [5.3, 8.839, 22.592], [9.291, 3.564, 20.165], [0.097, 3.586, 24.545], [7.826, 1.836, 22.787], [7.828, 5.337, 22.785], [2.552, 3.587, 19.261], [9.099, 6.807, 20.303], [3.965, 2.1, 18.683], [9.311, 2.888, 17.43], [5.014, 5.302, 20.497], [9.232, 0.308, 16.913], [3.73, 8.829, 18.655], [8.156, 3.587, 24.598], [-0.14, 5.312, 20.542], [5.297, 1.838, 22.592], [2.908, 7.088, 24.6], [6.627, 3.402, 17.046], [1.162, 7.059, 20.87], [0.047, 1.836, 22.588], [9.301, 1.836, 24.175], [2.905, 3.587, 24.603], [6.492, 7.296, 17.201], [5.347, 3.586, 24.548], [9.304, 8.836, 24.179], [8.868, 8.675, 18.385], [9.301, 5.336, 24.176], [0.1, 0.088, 24.548], [7.654, 3.667, 18.885], [1.465, 3.587, 23.075], [2.578, 8.838, 22.788], [-0.157, 8.974, 16.874], [5.3, 5.336, 22.591], [0.843, 1.381, 15.238], [1.053, 5.08, 18.966], [1.264, 3.558, 20.977], [8.158, 0.089, 24.603], [4.052, 8.837, 24.177], [6.715, 0.087, 23.077], [5.925, 1.654, 14.482], [7.509, 7.1, 19.009], [0.403, 1.69, 17.139], [9.25, 0.488, 19.818], [2.575, 1.838, 22.79], [2.579, 5.336, 22.788], [5.308, 1.828, 20.487], [5.348, 0.088, 24.55], [1.464, 0.086, 23.073], [5.077, 8.894, 20.497], [6.514, 7.224, 20.845], [7.827, 8.837, 22.794], [1.466, 7.087, 23.074], [6.399, 9.096, 18.93], [8.158, 7.084, 24.602], [0.099, 7.088, 24.546], [6.714, 3.587, 23.074], [1.124, 0.093, 20.97], [2.926, 0.239, 18.653], [0.03, 1.8, 20.565], [1.59, 3.36, 16.975], [3.939, 3.438, 14.938], [5.707, 5.93, 14.285], [6.417, 0.081, 21.042], [4.835, 2.116, 16.495], [3.707, 0.238, 16.836], [1.713, 3.504, 14.604], [8.03, 1.884, 15.536], [10.22, 8.857, 20.402], [3.955, 3.537, 20.753], [3.991, 0.176, 20.399], [2.174, 7.145, 11.54], [5.282, 9.073, 16.822], [8.884, 5.853, 15.152], [8.441, 0.517, 13.789], [5.432, 3.729, 13.471], [8.449, 5.099, 12.59], [0.23, 8.83, 14.945], [8.527, 5.486, 17.984], [0.908, 7.132, 13.69], [6.398, 5.302, 19.051], [6.394, -0.075, 13.328], [4.032, 7.1, 20.643], [6.904, 5.458, 16.241], [0.072, 0.263, 13.481], [7.1, 7.409, 12.488], [2.471, 6.972, 19.018], [6.837, 1.774, 19.088], [0.025, 5.171, 16.902], [9.862, 3.508, 14.487]]}, "run_times": ["melt and quench of 2 cells with the learned potential PET-MAD, 64 runs (174 atoms): 2,160 to 6,438 s each on 4 vCPUs (AMD EPYC, Intel Xeon).", "r²SCAN relaxation in VASP, 128 runs (174 atoms): 1,332 to 7,507 s each on 16 vCPUs (AMD EPYC, Intel Xeon).", "HSE06 single point in VASP, 4 runs (174 atoms): 1,498 to 1,744 s each on 16 vCPUs (AMD EPYC)."]}